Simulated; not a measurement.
{"material": "amorphous Hf₀.₅La₀.₅O₁.₂₇N₀.₃₂ on In₂AsP", "family": "amorphous insulators on silicon, germanium and other cubic channels", "design": {"channel": "In2AsP", "host": "La", "guest": "Hf", "share": 0.5, "nitrogen": 0.2}, "what": "one periodic stack of amorphous Hf₀.₅La₀.₅O₁.₂₇N₀.₃₂ and In₂AsP(001), with two interfaces", "formula": "Hf27In48La27As20N19O78P20", "method": "A stack is periodic, with two abrupt interfaces on In₂AsP(001), and has no native oxide, interlayer, hydrogen or fixed charge. Both of the channel's faces end in In. The insulator has just enough extra anions to take the electrons of the faces' cut bonds. The channel is an unstrained, ordered cell of eight atoms, and not a random alloy. The insulator was melted and quenched between the faces by the learned potential PET-MAD, with every mass set to 25 u, under restraints that keep the channel whole, its back bonds free of anions, the anions apart and the film unpolarised. Then r²SCAN relaxed it for up to about eight steps at one k-point, with the channel's inner planes held, and lined up the two sides by the potentials at their atoms. The insulator's edges are medians over 6 cells of the glass alone, which PET-MAD quenched and r²SCAN relaxed. They are from PBE0 with 1/ε∞ of exact exchange, in one snapshot of PET-MAD's zero-point and 300 K vibrations. The channel's edges are HSE06's at r²SCAN's lattice, with the valence edge raised as spin–orbit coupling raises r²SCAN's. The code is our DFT code, but for the channel's lattice and spin–orbit shift and the glass's ε∞, which are VASP's.", "check_against_measurements": {"summary": "This method failed its check, against internal photoemission from one group on 12 channels and photoemission from seven groups on silicon. Between channels, a change in the insulator's conduction edge over the channel's valence edge was 0.68 eV off (root mean square), where 0.5 was allowed and predicting no change gives 0.70. A change of insulator was 0.69 eV off for electrons, against 0.64, and 0.87 for holes, against 0.92. Without silica, both were about twice as far off as predicting no change. Against internal photoemission, the conduction edges of insulators other than silica lay 0.5 eV too low on silicon, on average, and 0.5 eV too high on germanium. Barriers for holes were 0.7 eV too high on average, and Al₂O₃'s and HfO₂'s on silicon 0.9 to 2.3 eV too high. Nine of the alloy channels weren't compared, SiGe among them. The channel's gap, which the barrier for electrons subtracts, is unchecked, as are the density, the permittivity and the bonds.", "properties": {}}, "caveats": ["The potential feels no long-range field, and it sets where the ions near the interface end up, and so the interface's dipole. Melting eight pairs again in r²SCAN moved their mean barriers by up to 0.7 eV, and the standard errors leave that out.", "A stack has a gap if r²SCAN gives it over 0.3 eV at its one k-point. The others are averaged in, and the mean is unsound if they are the majority.", "By our own rule, a cell is partly crystallised if its cations' strongest Bragg peak is over half a perfect crystal's. Glassy ones have 0.15 to 0.4 of it, and some lie between.", "The hybrid's gaps of these glasses can miss those of real films by about 2 eV either way. Silica's is 9.9 eV against a measured 8.9 (Afanas'ev and Stesmans, 2000)."], "this_stack": {"electron_barrier_ev": 2.827, "hole_barrier_ev": 0.852, "r2scan_gap_at_one_k_point_ev": 1.495}, "mean_of_all_stacks": {"electron_barrier_ev": 2.734, "hole_barrier_ev": 0.947, "percent_with_a_gap": 100.0}, "partly_crystallised": false, "strongest_bragg_peak_of_the_cations": 0.234, "mean_atom_of_the_channel_faces": {"bonds_to_insulator_anions": 2.375, "bonds_to_insulator_cations": 0.0, "bonds_along_the_face": 0.0, "share_with_under_four_bonds": 0.0}, "largest_force_left_ev_angstrom": 0.121, "quench_ps": 13.8, "structure_from_learned_potential": {"lattice_angstrom": [[12.012, 0.0, 0.0], [0.0, 12.012, 0.0], [0.0, 0.0, 33.242]], "sites_fractional": [["In", 0.0105, 0.023, 0.4453], ["In", 0.2445, 0.2418, 0.4427], ["In", 0.9933, 0.48, 0.4538], ["In", 0.2809, 0.8029, 0.4576], ["In", 0.5387, 0.0259, 0.4493], ["In", 0.7502, 0.2571, 0.4522], ["In", 0.4635, 0.4662, 0.4615], ["In", 0.8184, 0.8056, 0.4602], ["P", 0.1267, 0.3818, 0.406], ["As", 0.3852, 0.1192, 0.4036], ["P", 0.1341, 0.8828, 0.4069], ["As", 0.3685, 0.6272, 0.4146], ["P", 0.6162, 0.38, 0.4114], ["As", 0.876, 0.1396, 0.4033], ["P", 0.6497, 0.8725, 0.4119], ["As", 0.8803, 0.6328, 0.4136], ["In", 0.0094, 0.2562, 0.3593], ["In", 0.2487, 0.0008, 0.3591], ["In", 0.0089, 0.7516, 0.3628], ["In", 0.2505, 0.511, 0.3621], ["In", 0.5087, 0.255, 0.3608], ["In", 0.7498, 0.0024, 0.3611], ["In", 0.5086, 0.7473, 0.3657], ["In", 0.7449, 0.5041, 0.3641], ["P", 0.125, 0.125, 0.3162], ["As", 0.375, 0.375, 0.3162], ["P", 0.125, 0.625, 0.3162], ["As", 0.375, 0.875, 0.3162], ["P", 0.625, 0.125, 0.3162], ["As", 0.875, 0.375, 0.3162], ["P", 0.625, 0.625, 0.3162], ["As", 0.875, 0.875, 0.3162], ["In", 0.004, 0.0, 0.271], ["In", 0.246, 0.25, 0.271], ["In", 0.004, 0.5, 0.271], ["In", 0.246, 0.75, 0.271], ["In", 0.504, 0.0, 0.271], ["In", 0.746, 0.25, 0.271], ["In", 0.504, 0.5, 0.271], ["In", 0.746, 0.75, 0.271], ["P", 0.125, 0.375, 0.2258], ["As", 0.375, 0.125, 0.2258], ["P", 0.125, 0.875, 0.2258], ["As", 0.375, 0.625, 0.2258], ["P", 0.625, 0.375, 0.2258], ["As", 0.875, 0.125, 0.2258], ["P", 0.625, 0.875, 0.2258], ["As", 0.875, 0.625, 0.2258], ["In", 0.004, 0.25, 0.1807], ["In", 0.246, 0.0, 0.1807], ["In", 0.004, 0.75, 0.1807], ["In", 0.246, 0.5, 0.1807], ["In", 0.504, 0.25, 0.1807], ["In", 0.746, 0.0, 0.1807], ["In", 0.504, 0.75, 0.1807], ["In", 0.746, 0.5, 0.1807], ["P", 0.125, 0.125, 0.1355], ["As", 0.375, 0.375, 0.1355], ["P", 0.125, 0.625, 0.1355], ["As", 0.375, 0.875, 0.1355], ["P", 0.625, 0.125, 0.1355], ["As", 0.875, 0.375, 0.1355], ["P", 0.625, 0.625, 0.1355], ["As", 0.875, 0.875, 0.1355], ["In", 0.0022, 0.0039, 0.0906], ["In", 0.2524, 0.2424, 0.0855], ["In", 0.0142, 0.4905, 0.0888], ["In", 0.2433, 0.7516, 0.0927], ["In", 0.504, 0.0047, 0.089], ["In", 0.74, 0.2535, 0.0907], ["In", 0.506, 0.493, 0.0916], ["In", 0.7492, 0.7484, 0.0923], ["P", 0.1257, 0.3654, 0.0363], ["As", 0.3995, 0.1301, 0.0368], ["P", 0.1274, 0.8782, 0.0462], ["As", 0.3568, 0.6055, 0.0509], ["P", 0.6087, 0.3608, 0.0437], ["As", 0.8807, 0.143, 0.0454], ["P", 0.6444, 0.8702, 0.0377], ["As", 0.8799, 0.6264, 0.0478], ["In", 0.9629, 0.2856, 0.9895], ["In", 0.2879, 0.966, 0.0048], ["In", 0.0384, 0.7264, 0.0008], ["In", 0.2544, 0.4869, 0.9921], ["In", 0.5386, 0.2472, 0.9755], ["In", 0.7597, 0.0347, 0.9956], ["In", 0.4992, 0.7186, 0.0133], ["In", 0.742, 0.4867, 0.0086], ["N", 0.3686, 0.51, 0.9436], ["N", 0.3932, 0.9686, 0.6999], ["O", 0.2347, 0.8507, 0.8224], ["N", 0.0856, 0.9827, 0.5645], ["O", 0.1557, 0.1541, 0.7704], ["O", 0.1185, 0.4009, 0.7627], ["O", 0.8853, 0.8793, 0.7187], ["O", 0.9106, 0.289, 0.6202], ["O", 0.797, 0.2734, 0.8842], ["O", 0.1108, 0.5344, 0.6952], ["La", 0.423, 0.8493, 0.8406], ["Hf", 0.7518, 0.7416, 0.9773], ["O", 0.2437, 0.519, 0.5517], ["O", 0.711, 0.8331, 0.931], ["La", 0.9558, 0.1686, 0.8726], ["La", 0.53, 0.9103, 0.9415], ["O", 0.6929, 0.9293, 0.6416], ["O", 0.0803, 0.2359, 0.5599], ["Hf", 0.1691, 0.9992, 0.8025], ["Hf", 0.1601, 0.1102, 0.5324], ["Hf", 0.7622, 0.3099, 0.7828], ["N", 0.8364, 0.3913, 0.9682], ["O", 0.3417, 0.0234, 0.7897], ["O", 0.0755, 0.5507, 0.6055], ["O", 0.8175, 0.5012, 0.6753], ["O", 0.555, 0.2002, 0.5721], ["O", 0.9638, 0.6006, 0.8001], ["O", 0.1835, 0.9434, 0.6544], ["La", 0.5319, 0.4744, 0.8041], ["N", 0.3118, 0.148, 0.5522], ["O", 0.5005, 0.4489, 0.7275], ["Hf", 0.5636, 0.7588, 0.4955], ["La", 0.0241, 0.1264, 0.6244], ["O", 0.6789, 0.5542, 0.8933], ["La", 0.2547, 0.7025, 0.9272], ["Hf", 0.7608, 0.41, 0.914], ["O", 0.6143, 0.3669, 0.6612], ["N", 0.9076, 0.7521, 0.8745], ["O", 0.2101, 0.6494, 0.7762], ["La", 0.2326, 0.0996, 0.7053], ["O", 0.1032, 0.827, 0.9529], ["O", 0.1213, 0.1448, 0.4741], ["O", 0.7191, 0.2873, 0.5226], ["O", 0.4481, 0.876, 0.4743], ["O", 0.6908, 0.1009, 0.4731], ["O", 0.0072, 0.9795, 0.8966], ["Hf", 0.1081, 0.6125, 0.5453], ["La", 0.818, 0.986, 0.7964], ["O", 0.6807, 0.2664, 0.7341], ["O", 0.046, 0.7544, 0.6604], ["Hf", 0.5222, 0.284, 0.7093], ["N", 0.5864, 0.3499, 0.9248], ["N", 0.1302, 0.6401, 0.8777], ["La", 0.6073, 0.5663, 0.6796], ["O", 0.0099, 0.5102, 0.5162], ["La", 0.8826, 0.5898, 0.6194], ["O", 0.3738, 0.2289, 0.9434], ["N", 0.149, 0.9055, 0.744], ["O", 0.488, 0.7587, 0.6522], ["O", 0.531, 0.4183, 0.5212], ["La", 0.391, 0.6039, 0.5832], ["Hf", 0.2695, 0.7823, 0.7503], ["O", 0.4678, 0.489, 0.8701], ["N", 0.937, 0.9094, 0.4891], ["O", 0.5481, 0.1518, 0.6681], ["La", 0.1644, 0.4755, 0.8305], ["O", 0.4783, 0.1688, 0.754], ["N", 0.0146, 0.7575, 0.5633], ["O", 0.9546, 0.9381, 0.6317], ["O", 0.0082, 0.9685, 0.8132], ["O", 0.8974, 0.6887, 0.9589], ["N", 0.4824, 0.7519, 0.5462], ["O", 0.8746, 0.1856, 0.8009], ["N", 0.2446, 0.7523, 0.6087], ["La", 0.9566, 0.5258, 0.7374], ["O", 0.1294, 0.603, 0.9696], ["La", 0.8054, 0.31, 0.6798], ["Hf", 0.174, 0.6338, 0.6529], ["Hf", 0.5485, 0.9886, 0.6673], ["O", 0.7276, 0.7416, 0.5115], ["O", 0.0355, 0.0784, 0.6939], ["Hf", 0.7475, 0.8357, 0.6901], ["O", 0.4963, 0.1125, 0.5054], ["O", 0.6524, 0.9568, 0.5492], ["O", 0.7558, 0.7172, 0.6438], ["Hf", 0.3191, 0.1067, 0.9024], ["La", 0.8454, 0.9303, 0.5671], ["N", 0.7892, 0.019, 0.8656], ["La", 0.7826, 0.6263, 0.8344], ["O", 0.8585, 0.3851, 0.4746], ["La", 0.8995, 0.3118, 0.5487], ["N", 0.4413, 0.964, 0.6162], ["N", 0.6244, 0.9268, 0.7222], ["O", 0.0083, 0.1613, 0.9478], ["O", 0.3408, 0.4141, 0.79], ["La", 0.7212, 0.5117, 0.5033], ["O", 0.1985, 0.2031, 0.6396], ["O", 0.2765, 0.7244, 0.6936], ["O", 0.223, 0.0307, 0.9484], ["O", 0.7649, 0.8008, 0.7966], ["O", 0.2921, 0.5162, 0.6417], ["La", 0.0563, 0.7557, 0.8223], ["Hf", 0.8526, 0.8985, 0.9002], ["Hf", 0.6157, 0.7883, 0.7709], ["O", 0.354, 0.3301, 0.4808], ["O", 0.8265, 0.1128, 0.559], ["La", 0.2001, 0.3779, 0.5994], ["Hf", 0.036, 0.9103, 0.6959], ["Hf", 0.4772, 0.0002, 0.755], ["O", 0.8851, 0.9424, 0.9634], ["O", 0.5696, 0.6068, 0.4755], ["Hf", 0.3953, 0.3662, 0.9051], ["N", 0.4315, 0.9886, 0.8926], ["O", 0.6257, 0.287, 0.8192], ["Hf", 0.0796, 0.8589, 0.5181], ["Hf", 0.0247, 0.266, 0.776], ["O", 0.4642, 0.7269, 0.9039], ["O", 0.5773, 0.665, 0.8088], ["O", 0.4305, 0.8105, 0.7666], ["O", 0.3858, 0.8329, 0.9808], ["O", 0.4307, 0.2142, 0.868], ["La", 0.39, 0.1715, 0.6224], ["La", 0.6269, 0.1745, 0.875], ["La", 0.3362, 0.2264, 0.8089], ["O", 0.5715, 0.5672, 0.61], ["O", 0.0431, 0.3111, 0.8321], ["N", 0.6259, 0.6297, 0.9756], ["O", 0.682, 0.7048, 0.7227], ["Hf", 0.0955, 0.85, 0.609], ["O", 0.7866, 0.483, 0.5689], ["O", 0.5716, 0.9367, 0.8036], ["O", 0.1663, 0.7175, 0.5005], ["Hf", 0.4278, 0.2599, 0.53], ["O", 0.355, 0.2805, 0.6957], ["Hf", 0.9811, 0.6314, 0.9082], ["Hf", 0.6651, 0.1218, 0.5336], ["Hf", 0.5281, 0.5776, 0.9187], ["O", 0.7389, 0.473, 0.7904], ["La", 0.28, 0.4554, 0.724], ["La", 0.6075, 0.7874, 0.5994], ["La", 0.6117, 0.3856, 0.5894], ["Hf", 0.0542, 0.9936, 0.9507], ["O", 0.2617, 0.3554, 0.8707], ["O", 0.6254, 0.0894, 0.9607], ["O", 0.3946, 0.3468, 0.5848], ["N", 0.9013, 0.3399, 0.7414], ["O", 0.2288, 0.9387, 0.5031], ["O", 0.8937, 0.5066, 0.8878], ["Hf", 0.3432, 0.8523, 0.651], ["O", 0.2151, 0.0981, 0.854], ["La", 0.4033, 0.9563, 0.5425]]}, "structure_after_r2scan": {"lattice_angstrom": [[12.012, 0.0, 0.0], [0.0, 12.012, 0.0], [0.0, 0.0, 33.242]], "sites_fractional": [["In", 0.0056, 0.0198, 0.4443], ["In", 0.2377, 0.2417, 0.442], ["In", 0.9886, 0.4795, 0.4536], ["In", 0.2729, 0.8047, 0.4587], ["In", 0.5303, 0.0234, 0.447], ["In", 0.742, 0.257, 0.4519], ["In", 0.4573, 0.4671, 0.4613], ["In", 0.8107, 0.8052, 0.4595], ["P", 0.1217, 0.3821, 0.4051], ["As", 0.3791, 0.1211, 0.4026], ["P", 0.1313, 0.8821, 0.4058], ["As", 0.3613, 0.6283, 0.4148], ["P", 0.6105, 0.3809, 0.4102], ["As", 0.8721, 0.1408, 0.4035], ["P", 0.645, 0.8718, 0.4097], ["As", 0.8787, 0.6336, 0.4127], ["In", 0.0071, 0.2538, 0.3595], ["In", 0.2469, 0.9996, 0.3589], ["In", 0.008, 0.7505, 0.3628], ["In", 0.2492, 0.5094, 0.3623], ["In", 0.5071, 0.2539, 0.3609], ["In", 0.7494, 0.0021, 0.3615], ["In", 0.5052, 0.7438, 0.3666], ["In", 0.7436, 0.5035, 0.3651], ["P", 0.125, 0.125, 0.3162], ["As", 0.375, 0.375, 0.3162], ["P", 0.125, 0.625, 0.3162], ["As", 0.375, 0.875, 0.3162], ["P", 0.625, 0.125, 0.3162], ["As", 0.875, 0.375, 0.3162], ["P", 0.625, 0.625, 0.3162], ["As", 0.875, 0.875, 0.3162], ["In", 0.004, 0.0, 0.271], ["In", 0.246, 0.25, 0.271], ["In", 0.004, 0.5, 0.271], ["In", 0.246, 0.75, 0.271], ["In", 0.504, 0.0, 0.271], ["In", 0.746, 0.25, 0.271], ["In", 0.504, 0.5, 0.271], ["In", 0.746, 0.75, 0.271], ["P", 0.125, 0.375, 0.2258], ["As", 0.375, 0.125, 0.2258], ["P", 0.125, 0.875, 0.2258], ["As", 0.375, 0.625, 0.2258], ["P", 0.625, 0.375, 0.2258], ["As", 0.875, 0.125, 0.2258], ["P", 0.625, 0.875, 0.2258], ["As", 0.875, 0.625, 0.2258], ["In", 0.004, 0.25, 0.1807], ["In", 0.246, 0.0, 0.1807], ["In", 0.004, 0.75, 0.1807], ["In", 0.246, 0.5, 0.1807], ["In", 0.504, 0.25, 0.1807], ["In", 0.746, 0.0, 0.1807], ["In", 0.504, 0.75, 0.1807], ["In", 0.746, 0.5, 0.1807], ["P", 0.125, 0.125, 0.1355], ["As", 0.375, 0.375, 0.1355], ["P", 0.125, 0.625, 0.1355], ["As", 0.375, 0.875, 0.1355], ["P", 0.625, 0.125, 0.1355], ["As", 0.875, 0.375, 0.1355], ["P", 0.625, 0.625, 0.1355], ["As", 0.875, 0.875, 0.1355], ["In", 0.0005, 0.0052, 0.0899], ["In", 0.2501, 0.2431, 0.0848], ["In", 0.012, 0.4918, 0.0882], ["In", 0.2432, 0.752, 0.0924], ["In", 0.5016, 0.0062, 0.0884], ["In", 0.7395, 0.2536, 0.0901], ["In", 0.5055, 0.4941, 0.0914], ["In", 0.7496, 0.7481, 0.0917], ["P", 0.1207, 0.3654, 0.0362], ["As", 0.3947, 0.13, 0.0361], ["P", 0.1245, 0.8768, 0.0465], ["As", 0.3541, 0.6041, 0.051], ["P", 0.6044, 0.3589, 0.0441], ["As", 0.8779, 0.1422, 0.0443], ["P", 0.6387, 0.8693, 0.0389], ["As", 0.8752, 0.6238, 0.0467], ["In", 0.956, 0.286, 0.988], ["In", 0.2812, 0.965, 0.0038], ["In", 0.0323, 0.7291, 0.9998], ["In", 0.2484, 0.4899, 0.992], ["In", 0.5329, 0.247, 0.9746], ["In", 0.7533, 0.0304, 0.9958], ["In", 0.4947, 0.7172, 0.0123], ["In", 0.7328, 0.4869, 0.007], ["N", 0.3615, 0.5133, 0.944], ["N", 0.391, 0.9735, 0.696], ["O", 0.2323, 0.8438, 0.8179], ["N", 0.0763, 0.9832, 0.5637], ["O", 0.1504, 0.1503, 0.7698], ["O", 0.1083, 0.3951, 0.7613], ["O", 0.8788, 0.8848, 0.7185], ["O", 0.8966, 0.2826, 0.6179], ["O", 0.787, 0.2716, 0.8834], ["O", 0.1033, 0.532, 0.6934], ["La", 0.4208, 0.8529, 0.838], ["Hf", 0.7463, 0.7415, 0.9785], ["O", 0.2378, 0.5194, 0.5501], ["O", 0.7053, 0.8349, 0.9332], ["La", 0.9441, 0.1628, 0.8705], ["La", 0.5227, 0.9112, 0.9406], ["O", 0.6898, 0.9381, 0.6381], ["O", 0.0736, 0.2349, 0.5582], ["Hf", 0.1634, 0.9963, 0.8007], ["Hf", 0.1535, 0.108, 0.531], ["Hf", 0.7517, 0.3046, 0.7812], ["N", 0.831, 0.3935, 0.9669], ["O", 0.3392, 0.0195, 0.7883], ["O", 0.0688, 0.5503, 0.6045], ["O", 0.8125, 0.5051, 0.6744], ["O", 0.5492, 0.1952, 0.5687], ["O", 0.9557, 0.5982, 0.7993], ["O", 0.1782, 0.9465, 0.6526], ["La", 0.5231, 0.4714, 0.8036], ["N", 0.3056, 0.1451, 0.5502], ["O", 0.4898, 0.4523, 0.7267], ["Hf", 0.5591, 0.7597, 0.4944], ["La", 0.017, 0.1254, 0.6231], ["O", 0.6687, 0.5504, 0.8904], ["La", 0.2476, 0.7022, 0.9256], ["Hf", 0.7523, 0.4085, 0.9129], ["O", 0.6057, 0.3728, 0.6602], ["N", 0.8993, 0.7503, 0.8737], ["O", 0.203, 0.6413, 0.7735], ["La", 0.2275, 0.1018, 0.7039], ["O", 0.099, 0.8292, 0.9527], ["O", 0.1153, 0.1433, 0.4724], ["O", 0.7134, 0.2795, 0.5178], ["O", 0.4423, 0.8743, 0.4717], ["O", 0.6835, 0.0954, 0.4691], ["O", 0.9993, 0.9781, 0.8961], ["Hf", 0.1017, 0.6126, 0.545], ["La", 0.809, 0.9785, 0.7954], ["O", 0.6689, 0.2671, 0.7322], ["O", 0.0403, 0.7557, 0.6599], ["Hf", 0.5117, 0.2884, 0.7069], ["N", 0.5807, 0.3541, 0.9261], ["N", 0.1209, 0.6372, 0.8772], ["La", 0.5963, 0.5688, 0.6773], ["O", 0.0061, 0.5089, 0.5154], ["La", 0.8743, 0.5909, 0.6169], ["O", 0.3694, 0.2278, 0.9438], ["N", 0.1446, 0.9053, 0.7425], ["O", 0.4728, 0.7427, 0.649], ["O", 0.5258, 0.4158, 0.5191], ["La", 0.3844, 0.6032, 0.5838], ["Hf", 0.2621, 0.7792, 0.7507], ["O", 0.4549, 0.4864, 0.8701], ["N", 0.9294, 0.9083, 0.4877], ["O", 0.5401, 0.1612, 0.6635], ["La", 0.1507, 0.4682, 0.8308], ["O", 0.4674, 0.1686, 0.7507], ["N", 0.0038, 0.7585, 0.5629], ["O", 0.9456, 0.9372, 0.6318], ["O", 0.0041, 0.9645, 0.8127], ["O", 0.8908, 0.6913, 0.9585], ["N", 0.4736, 0.7504, 0.5437], ["O", 0.864, 0.1786, 0.7987], ["N", 0.2364, 0.7522, 0.6077], ["La", 0.9524, 0.5224, 0.7362], ["O", 0.123, 0.6038, 0.9699], ["La", 0.7968, 0.3127, 0.6785], ["Hf", 0.1675, 0.6349, 0.6527], ["Hf", 0.5469, 0.9984, 0.6641], ["O", 0.7232, 0.7349, 0.5099], ["O", 0.0293, 0.0798, 0.6934], ["Hf", 0.7455, 0.8431, 0.6866], ["O", 0.489, 0.1135, 0.5017], ["O", 0.6381, 0.949, 0.5437], ["O", 0.7555, 0.7287, 0.6382], ["Hf", 0.3137, 0.1071, 0.9013], ["La", 0.8367, 0.9247, 0.5696], ["N", 0.779, 0.0149, 0.8662], ["La", 0.7753, 0.6229, 0.8324], ["O", 0.8515, 0.3879, 0.4724], ["La", 0.8907, 0.3066, 0.5475], ["N", 0.4425, 0.9551, 0.6139], ["N", 0.6206, 0.9316, 0.7182], ["O", 0.0011, 0.1611, 0.947], ["O", 0.3314, 0.4094, 0.7909], ["La", 0.7155, 0.5127, 0.5021], ["O", 0.1896, 0.2051, 0.638], ["O", 0.2692, 0.7242, 0.6932], ["O", 0.218, 0.0312, 0.948], ["O", 0.7582, 0.7937, 0.7928], ["O", 0.2848, 0.5169, 0.6406], ["La", 0.049, 0.7524, 0.8216], ["Hf", 0.846, 0.8962, 0.9005], ["Hf", 0.6087, 0.7855, 0.767], ["O", 0.347, 0.3295, 0.4792], ["O", 0.8146, 0.106, 0.5573], ["La", 0.1911, 0.3804, 0.599], ["Hf", 0.03, 0.9121, 0.6954], ["Hf", 0.4722, 0.9999, 0.7516], ["O", 0.8815, 0.9425, 0.9642], ["O", 0.563, 0.6087, 0.4735], ["Hf", 0.3814, 0.3673, 0.9055], ["N", 0.4286, 0.9912, 0.8909], ["O", 0.6136, 0.2768, 0.8172], ["Hf", 0.0693, 0.8583, 0.5178], ["Hf", 0.0156, 0.26, 0.774], ["O", 0.4578, 0.7261, 0.9031], ["O", 0.568, 0.664, 0.8053], ["O", 0.4259, 0.811, 0.7629], ["O", 0.381, 0.8326, 0.981], ["O", 0.42, 0.2179, 0.8679], ["La", 0.3771, 0.1698, 0.6202], ["La", 0.6183, 0.1702, 0.8743], ["La", 0.3336, 0.2201, 0.8067], ["O", 0.5702, 0.5642, 0.6067], ["O", 0.0312, 0.3038, 0.83], ["N", 0.6226, 0.6277, 0.9746], ["O", 0.6759, 0.7114, 0.7172], ["Hf", 0.0905, 0.8506, 0.6087], ["O", 0.7813, 0.4759, 0.5665], ["O", 0.5705, 0.935, 0.7998], ["O", 0.1579, 0.7183, 0.4999], ["Hf", 0.4221, 0.2574, 0.5282], ["O", 0.3448, 0.284, 0.6945], ["Hf", 0.9719, 0.6293, 0.9076], ["Hf", 0.658, 0.1149, 0.5302], ["Hf", 0.5211, 0.5751, 0.9174], ["O", 0.7265, 0.4661, 0.7909], ["La", 0.2724, 0.4591, 0.725], ["La", 0.5947, 0.79, 0.5983], ["La", 0.6043, 0.3813, 0.5887], ["Hf", 0.0479, 0.9943, 0.9498], ["O", 0.2432, 0.3546, 0.875], ["O", 0.6198, 0.0881, 0.9611], ["O", 0.3896, 0.3433, 0.5835], ["N", 0.8905, 0.3366, 0.7405], ["O", 0.2202, 0.939, 0.5024], ["O", 0.886, 0.5058, 0.8863], ["Hf", 0.3392, 0.8509, 0.6503], ["O", 0.2119, 0.0922, 0.8529], ["La", 0.4002, 0.9555, 0.5409]]}, "definitions": "The barrier for holes is the channel's valence edge less the insulator's, and that for electrons is the insulator's conduction edge less the channel's. By our own rule, the glass's valence edge passes over one filled level for every 20 anions, which in oxides usually puts it 0.2 to 0.7 eV under the highest, and with nitrogen can put it further. Its conduction edge passes over up to as many empty levels that are spread over fewer than ten atoms.", "run_times": ["r²SCAN and HSE06 on the channel's crystal in our DFT code (8 atoms): 118 s on 16 vCPUs (AMD EPYC).", "melt, quench and vibrations of the glass with PET-MAD, 6 runs (98 atoms): 749 to 2,158 s each on 4 vCPUs (AMD EPYC, Intel Xeon).", "r²SCAN relaxation of the glass in our DFT code, 6 runs (98 atoms): 384 to 1,051 s each on 16 vCPUs (AMD EPYC, Intel Xeon).", "levels of the glass in our DFT code, once with HSE06 and twice with dielectric-dependent PBE0, 6 runs (98 atoms): 467 to 2,624 s each on 16 vCPUs (AMD EPYC, Intel Xeon).", "melt and quench of the insulator on the channel with PET-MAD, 10 runs (239 atoms): 798 to 1,563 s each on 16 vCPUs (AMD EPYC, Intel Xeon).", "r²SCAN relaxation of the stack in our DFT code, 10 runs (239 atoms): 393 to 799 s each on 16 vCPUs (AMD EPYC, Intel Xeon)."]}